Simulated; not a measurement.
{"formula": "Ba2TiTe4", "space_group": "P2_1/m", "property": "band gap", "method": {"name": "HSE06, without phonons or spin–orbit coupling, but for the values that name the coupling", "program": "dft", "known_error": "In our tests on 150 semiconductors to which it gave 1 to 4 eV, HSE06 missed the measured gap by 0.3 eV on average, and was up to about 1 eV too narrow in ionic ones."}, "notes": ["HSE06's band edges were sought on its k-mesh, at points where the ground state's bands lie at or near their edges, and where its own levels pointed to a narrower gap. So a place that symmetry doesn't fix is usually taken from those bands, and is only rough.", "The change that spin–orbit coupling makes to the gap is from HSE06 made self-consistent with it.", "In our tests on 16 gaps under 4 eV, HSE06 with the coupling was 0.2 eV narrower than measured on average, and it can be 1 eV narrower in an ionic crystal.", "Coordinates of k are in the reciprocal axes of the conventional cell."], "structure": {"cell": {"a": 7.553, "b": 7.524, "c": 9.801, "beta": 108.8}, "sites": [["Ba", "2e", 0.2127, 0.25, 0.0433], ["Ba", "2e", 0.2809, 0.25, 0.5777], ["Ti", "2e", 0.7862, 0.25, 0.205], ["Te", "2e", 0.5793, 0.25, 0.3711], ["Te", "2e", 0.6183, 0.25, 0.9287], ["Te", "4f", 0.0209, 0.5102, 0.2729]], "relaxed_in": "r²SCAN+rVV10", "starting_structure": "a calculated one from the Alexandria database"}, "values": {"band_gap_eV": 1.85, "gap_type": "direct", "valence_top_at": "near k = (0.36, 0, 0.11)", "conduction_bottom_at": "near k = (0.36, 0, 0.11)", "least_direct_gap_eV": 1.85, "band_gap_with_spin_orbit_eV": 1.79, "gap_type_with_spin_orbit": "indirect, but nearly direct", "least_direct_gap_with_spin_orbit_eV": 1.8}, "ground_state": {"method": "r²SCAN+rVV10", "program": "dft", "energy_above_hull_meV_per_atom": 36, "band_gap_eV": 1.43, "band_gap_with_spin_orbit_eV": 1.37, "magnetic_order": "none"}, "notes_on_the_results": {"notes": ["The conduction bands are as low at the zone-boundary point k = (0.5, 0, 0), to within 0.01 eV."]}, "run_times": {"this_property": ["HSE06 single point with band energies (14 atoms, 30 k-points, bands at 10 k-points): 27 s on 32 vCPUs (AMD EPYC).", "HSE06 single point with band energies (14 atoms, 12 k-points, bands at 4 k-points): 15 s on 16 vCPUs (AMD EPYC).", "HSE06+SOC single point with band energies (14 atoms, 12 k-points, bands at 4 k-points): 95 s on 32 vCPUs (AMD EPYC).", "Together these used 69 vCPU-minutes."]}}